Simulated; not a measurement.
{"formula": "La4BiPS2", "space_group": "P2/m", "property": "optical response and colour of a metal", "method": {"name": "r²SCAN+rVV10", "program": "dft", "known_error": "In our tests on 21 metals, its reflectance near 633 nm missed the measured one by 4 percentage points in the median, but by 19 to 28 in copper, TiN and AuAl₂, and in an earlier test by 38 in VN."}, "notes": ["The spectrum is that of independent particles, without local fields or spin–orbit coupling. The free electrons' damping isn't calculated, but taken as 0.1 eV. The transitions between bands are smeared by 0.1 eV, and their lifetimes, which would smooth peaks and dips, are left out.", "A reflectance is a flat surface's at normal incidence, and the colour is that of its mirror reflection in daylight. They and ε are means over polarisations. The film is free-standing and has that mean ε, and the sunlight is AM1.5G. The sphere is far smaller than the wavelength, and a value for a range is a mean over photon energy.", "r²SCAN+rVV10 misplaces the f levels of La, so the transitions from or to them are unreliable.", "The lowest plasmon is taken as the first energy at which ε₁ rises through zero with an ε₂ under 2, or under 5 if that zero is sharp. The strongest peak of energy loss can lie far higher."], "structure": {"cell": {"a": 7.414, "b": 4.322, "c": 7.56, "beta": 109.49}, "sites": [["La", "2m", 0.2536, 0, 0.7366], ["La", "2n", 0.2658, 0.5, 0.2714], ["Bi", "1a", 0, 0, 0], ["P", "1f", 0, 0.5, 0.5], ["S", "1e", 0.5, 0.5, 0], ["S", "1g", 0.5, 0, 0.5]], "relaxed_in": "r²SCAN+rVV10", "starting_structure": "a calculated one from the Alexandria database"}, "values": {"unscreened_plasma_energy_of_free_electrons_eV": 3.23, "least_unscreened_plasma_energy_over_polarisations_eV": 2.98, "polarisation_of_plasmon_and_onset": "in the direction in which the crystal conducts best", "lowest_plasmon_eV": 1.37, "interband_onset_eV": null, "width_of_clear_window_above_plasmon_eV": 0.0, "reflectance_percent": {"450 nm": 30, "550 nm": 28, "633 nm": 24, "650 nm": 23}, "permittivity_at_633_nm": {"ε1": 6.5, "ε2": 4.3}, "interband_ε2": {"0.5 eV": 20, "0.75 eV": 9.3, "1 eV": 5.6, "1.25 eV": 3.4, "1.5 eV": 2.5, "2 eV": 4.3, "3 eV": 7.0, "5 eV": 7.3}, "colour_CIELAB": {"L*": 59, "a*": -3, "b*": -3, "C*": 4}, "sunlight_absorbed_by_an_opaque_piece_percent": 64, "daylight_through_a_10_nm_film_percent": 55, "width_of_hyperbolic_range_eV": 0.0, "absorption_of_a_small_sphere_in_water_um2_per_um3": {"400 to 700 nm": 11, "700 to 1350 nm": 16}, "mean_interband_ε2_from_800_to_2500_nm": 6.7}, "ground_state": {"method": "r²SCAN+rVV10", "program": "dft", "energy_above_hull_meV_per_atom": 76, "magnetic_order": "none"}, "notes_on_the_results": {"notes": ["The free electrons' plasma energy is 3.23 eV (3.5 at 9° from a, 3.2 along b and 3.0 nearly perpendicular to the ab plane). The plasmon is given for light polarised in the direction in which the crystal conducts best. With the transitions between bands, the lowest plasmon lies at 1.37 eV, where that polarisation's ε₁ rises through zero and ε₂, with the free electrons' part, is 2.2. With such a loss a zero counts only if its width is under a fifth of its energy, and this one's width is 0.24 eV, which depends on the assumed damping.", "Up to 8 eV, the mean ε₂ of the transitions between bands has a local peak of 8.2 at 6.8 eV. For light polarised in the direction in which the crystal conducts best, the ε₂ of the transitions between bands is already over 1 at 0.3 eV, the lowest energy that is looked at, so no onset is given. It is over 1 at the plasmon, so no clear window, in which it would stay under 1, opens there.", "At 633 nm, depending on the polarisation, the reflectance runs from 23 to 27%, a contrast of 4 points.", "Between 0.5 and 5 eV, a small sphere of it in water absorbs with its most prominent peak at 1.23 eV, where its cross-section for each volume is 33 μm² per μm³ and ε is −2.9 + 3.0i for the polarisation that absorbs most. By 5 eV that cross-section has risen further, to 42. The sphere's plasmon needs ε₁ near −3.5 and a small ε₂.", "From 6.61 eV to 6.92 eV, ε₁ is negative for one polarisation and positive for another, and that is the widest of several such stretches. But to count as hyperbolic it has to be larger in size than ε₂ in both, and no such range is 0.05 eV wide. Within that stretch it comes nearest at 6.79 eV, where ε is −1.2 + 7.8i along b and 1.3 + 8.2i perpendicular to the bc plane."]}, "run_times": {"this_property": ["r²SCAN+rVV10 single point with independent-particle optics (8 atoms, 250 k-points, 150 bands, k·p interpolation between the k-points): 55 s on 16 vCPUs (AMD EPYC)."]}}